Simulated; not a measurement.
{"formula": "BaCoGa", "space_group": "P4/nmm", "property": "orbital make-up of the electronic states", "method": {"name": "r²SCAN+rVV10, with Löwdin's projections of the states", "program": "our DFT code", "known_error": "In our tests on 61 crystals, our DFT code and VASP agreed within 0.05 eV on a centre and 1 point on a share nine times in ten, but another choice of orbitals often changes a share by 10 to 60% of itself, and typically moves a centre by 0.1 eV, or by 0.3 for an early metal's d and 0.7 for a metal's p."}, "notes": ["Our DFT code projects the states on free atoms' orbitals, made orthogonal by Löwdin's method, and our own script averages over energy, so counts and shares are approximate.", "A shell's centre is the mean energy of the middle 80% of its filled states, over all its element's atoms, and its marks are the means around their 10% and 90% points. Its count includes its share of the bonds, so a formally empty shell has one too.", "Energies are from the Fermi level, and states are counted down to −12 eV, or −17 for Ba 5p, Ga 4s and Ga 4p. A shell may have gaps between its marks, so its centre is a mean and needn't be a level. Weight in a distant band can pull a mark far out, and the centre too.", "These states are calculated without spin–orbit coupling, which would split Ba 5p.", "The remaining notes are on the crystal's structure and ground state.", "r²SCAN puts the magnetic metals Cr, Fe and Co too low in energy beside many of their compounds, so one that has been made can seem unstable, most of all where that element is among its competing phases.", "r²SCAN+rVV10 can give a metal moments that are too large, or that the real one lacks, and can choose the wrong order."], "values": {"filled_shells": {"Ba 5p": {"electrons_per_atom": 6.0, "centre_eV": -13.96, "lower_mark_eV": -14.2, "upper_mark_eV": -13.8}, "Co 3d": {"electrons_per_atom": 7.9, "centre_eV": -1.99, "lower_mark_eV": -3.2, "upper_mark_eV": -0.7}, "Ga 4s": {"electrons_per_atom": 1.5, "centre_eV": -6.32, "lower_mark_eV": -7.9, "upper_mark_eV": -2.7}, "Ga 4p": {"electrons_per_atom": 2.8, "centre_eV": -2.02, "lower_mark_eV": -5.6, "upper_mark_eV": -0.5}}, "shares_at_the_fermi_level_percent": null}, "structure": {"origin_choice": 2, "cell": {"a": 4.322, "c": 9.204}, "sites": [["Ba", "2c", 0.25, 0.25, 0.283], ["Co", "2a", 0.75, 0.25, 0], ["Ga", "2c", 0.25, 0.25, 0.8901]], "relaxed_in": "r²SCAN+rVV10", "starting_structure": "a calculated one from the Alexandria database"}, "ground_state": {"method": "r²SCAN+rVV10", "program": "our DFT code", "energy_above_hull_meV_per_atom": 197, "magnetic_order": "ferrimagnetic"}, "notes_on_the_results": {"notes": ["A run for this analysis departs from the ground state's: a moment differs by 0.42 μB. So one of the two isn't converged, or they are in different states. For that reason its figures, which follow, don't count as the crystal's values. States at the Fermi level, per eV and per atom of each element: Ba 5d 0.661, Co 3d 0.464, Ga 4s 0.041 and Ga 4p 0.294. So the states there are 38% Ba 5d, 27% Co 3d, 2% Ga 4s, 17% Ga 4p and 15% in other orbitals. The d shell of Ba is wide enough to take in part of its neighbours' states, so its share can be too high. All the states, of both spins, per eV and atom: 0.576 at the Fermi level. Below it they average 0.761 over 0.3 eV and 1.118 over 1.5 eV, and above it 0.845 and 0.836. Within 1.5 eV of the Fermi level, and averaged over about 0.1 eV, that density is highest (1.94) at −1.45 eV, and stays above half of that from −1.88 to −1.12 eV, which reaches beyond those 1.5 eV. It is lowest (0.58) at the Fermi level."]}, "run_times": {"this_property": ["Our DFT code, r²SCAN+rVV10 single point with density of states, 3 runs (6 atoms, 1,575-point k-mesh for the density of states, spin-polarised): from 35 s to 3.6 min (both of those: 256 k-points) on 16 vCPUs, summing to 7.2 min.", "Of these, the runs added for the analysis of the shells (methods run: r²SCAN+rVV10) used 58 vCPU-minutes.", "Of these, the runs added for the analysis of the Fermi level (methods run: r²SCAN+rVV10) used 58 vCPU-minutes.", "A calculation may also rest on runs that weren't added for it."]}}